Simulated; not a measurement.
{"formula": "BiMgVO5", "space_group": "P2_1/c", "property": "relaxed structure and formation energy", "method": {"name": "r²SCAN", "program": "dft", "known_error": "On oxides and halides in our tests, it missed measured formation enthalpies by 0.07 eV per atom and volumes by 1% on average. Its competing phases and elements may have used any of our builds. Put on one zero, their energies agreed within 0.13 meV per atom in nine of ten, but about one magnetic run in fifty ended in another state."}, "notes": ["A learned potential took the relaxation's first steps, and DFT finished it. No distortion of lower symmetry was looked for, except any that an order of spins or orbitals brings, so the crystal may be unstable against one.", "The values with spin–orbit coupling rest on a further run, with no atom moved. All the others leave it out. In our tests on four compounds of Pb, formation energies lay 0.12 eV per atom below measured enthalpies on average without the coupling, and 0.03 below with it.", "The hull is built from a list of measured and predicted phases of these elements, in the same method. Most of those were relaxed by a learned potential and then loosely by DFT, which in a few left the potential's cell as it was.", "In our tests the cohesive energies of 22 transition metals missed by 0.4 eV per atom on average, and a compound carries its elements' errors in proportion.", "Without spin–orbit coupling, which lowers free atoms of Tl, Pb, Bi and Po, the cohesive energy is too high.", "A label such as O1 counts that element's sites, in the structure's order.", "With spin–orbit coupling a gap in r²SCAN is usually too narrow, so it needn't be nearer the real one than the gap without."], "caution": "Some of these results are doubtful; see the notes after them.", "values": {"formation_energy_eV_per_atom": -2.364, "energy_above_hull_meV_per_atom": 0, "cohesive_energy_eV_per_atom": 5.22, "band_gap_eV": 3.47, "gap_is_direct": false, "least_direct_gap_eV": 3.5, "density_g_per_cm3": 5.44, "volume_Å3_per_atom": 13.91, "magnetic_order": "none", "formation_energy_with_spin_orbit_eV_per_atom": -2.306, "band_gap_with_spin_orbit_eV": 3.36, "least_direct_gap_with_spin_orbit_eV": 3.39, "dimensions_of_bonding": 3, "is_polar": false, "nearest_neighbours_Å": {"V–O": 1.68, "Mg–O": 2.03, "Bi–O": 2.14}, "neighbours": {"Bi": "6 O (5 at 2.14 to 2.47 and 1 at 2.78 Å) [1 more O at 3.33 Å]", "Mg": "6 O at 2.03 to 2.14 Å [MgO₆ octahedron, angles 80 to 100°]", "V": "4 O (1 at 1.68, 2 at 1.72 and 1 at 1.73 Å) [VO₄ tetrahedron, angles 104 to 113°]", "O1": "1 V at 1.68 Å, 1 Mg at 2.03 Å and 1 Bi at 2.78 Å", "O2": "2 Mg at 2.08 and 2.14 Å and 2 Bi at 2.14 and 2.22 Å", "O3, O4 and O5": "1 V at 1.72 to 1.73 Å, 1 Mg at 2.08 to 2.14 Å and 1 Bi at 2.32 to 2.47 Å"}, "shortest_distances_of_other_pairs_Å": {"Mg–Mg": 3.18, "Bi–Mg": 3.28, "Bi–V": 3.29, "Mg–V": 3.38, "Bi–Bi": 3.42}, "lowest_mixture_of_other_formulas": [{"formula": "BiMg2VO6", "space_group": "Pnma", "share_of_atoms": 0.625, "formation_energy_eV_per_atom": -2.481, "structure_is_from": "the Materials Project"}, {"formula": "BiVO4", "space_group": "I4_1/a", "share_of_atoms": 0.375, "formation_energy_eV_per_atom": -2.116, "structure_is_from": "the Materials Project"}], "energy_above_that_mixture_meV_per_atom": -19}, "measured": ["Measured: density 5.455 g/cm³ (powder, calculated from X-ray cell, X-ray diffraction)."], "structure": {"cell": {"a": 5.31, "b": 11.605, "c": 7.847, "beta": 113.03}, "sites": [["Bi", "4e", 0.0656, 0.0947, 0.1796], ["Mg", "4e", 0.4491, 0.079, 0.8236], ["V", "4e", 0.1897, 0.6492, 0.9732], ["O", "4e", 0.1493, 0.1729, 0.6311], ["O", "4e", 0.2373, 0.0261, 0.9837], ["O", "4e", 0.2569, 0.5731, 0.1741], ["O", "4e", 0.2958, 0.5699, 0.8261], ["O", "4e", 0.3261, 0.7145, 0.5155]], "relaxed_in": "r²SCAN", "before_relaxation": {"source": "a calculated one from the Materials Project", "space_group": "P2_1/c", "cell": {"a": 5.402, "b": 11.711, "c": 8.005, "beta": 112.75}, "sites": [["Bi", "4e", 0.0586, 0.0955, 0.1756], ["Mg", "4e", 0.4496, 0.0786, 0.8233], ["V", "4e", 0.1866, 0.6484, 0.9711], ["O", "4e", 0.1513, 0.175, 0.6371], ["O", "4e", 0.2412, 0.0269, 0.9855], ["O", "4e", 0.2477, 0.572, 0.1717], ["O", "4e", 0.2967, 0.5682, 0.8261], ["O", "4e", 0.3247, 0.7142, 0.5156]]}}, "notes_on_the_results": {"notes": ["Through its 6 O, Bi shares edges with 1 Bi, 3 Mg and 1 V, and corners with 2 Mg and 2 V. Through its 6 O, Mg shares edges with 3 Bi and 1 Mg, and corners with 2 Bi and 4 V. Through its 4 O, V shares an edge with 1 Bi, and corners with 2 Bi and 4 Mg.", "The formation energy is relative to rhombohedral Bi, hcp Mg, bcc V and O₂ molecules.", "Learned potentials relaxed some other structures of this formula and put them higher, and DFT didn't calculate them, so one may still be lower. The nearest is in space group Pbca, and is estimated to lie about 50 meV per atom higher.", "The relaxed crystal is itself among the listed phases, one from the Materials Project, and the Materials Project or the COD lists a sample in its space group.", "No moments survive from a start with parallel spins.", "The band gap is indirect, from a point near k = (0.39, 0, −0.53) to a point near k = (0.39, 0, −0.1). The least direct gap lies at a point near k = (0.13, 0, −0.37). Here k is in the reciprocal axes of the conventional cell.", "Its band edges weren't searched for again with spin–orbit coupling, so its gap with that may be too wide.", "Without spin–orbit coupling, a wide gap in r²SCAN of an oxide of Bi is typically within about 10% of the measured edge of absorption."]}, "run_times": {"relaxation_and_ground_state": ["The learned potential PET-OMat, first guess at the structure, which DFT may not use (32 atoms): 11 s on 4 vCPUs (Intel Xeon).", "r²SCAN single point, 2 runs (32 atoms): 16 s (24 k-points, spin-polarised) and 19 s (108 k-points) on 16 vCPUs (AMD EPYC).", "r²SCAN single point (32 atoms, 12 k-points): 17 s on 4 vCPUs (AMD EPYC).", "r²SCAN relaxation (32 atoms, 24 k-points, 8 steps): 15 s on 16 vCPUs (AMD EPYC).", "r²SCAN single point with band energies, 4 runs (32 atoms, 24 k-points): from 12 s (bands at 54 k-points) to 26 s (bands at 81 k-points) on 16 vCPUs, summing to 76 s.", "r²SCAN+SOC single point with band energies (32 atoms, 12 k-points, bands at 16 k-points): 32 s on 16 vCPUs (AMD EPYC).", "Together these used 44 vCPU-minutes."]}}